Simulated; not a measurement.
{"material": "amorphous Ta₁₆Ti₁₂Te₇₂ oxide", "family": "optical oxide films and glasses", "design": {"base": "Te", "second": "Ta", "second_percent": 16, "third": "Ti", "third_percent": 12, "fourth": null, "fourth_percent": 0}, "nominal_atomic_percent": {"O": 67.53, "Ta": 5.19, "Te": 23.38, "Ti": 3.9}, "method": "One cell of this glass, which learned potentials quenched from the melt and DFT then relaxed. One cell's values scatter about the glass's. Springs kept the hot anions from pairing. So fast a quench leaves more disorder than a real glass has, and the composition may really crystallise or unmix. VASP then calculated the cells in r²SCAN+rVV10 at one k-point, without spin. A cell counts as relaxed if no force is over 0.15 eV/Å. A learned potential proposes how the ions follow a strain or a field, and directions in which it slides are pinned. That can leave one cell's modulus a fifth too high. The moduli are Voigt's averages, an upper bound. Neighbours are counted within 1.32 times the cation's usual distance to its three nearest anions, and their means are over the cations. The mean bond length averages each kind of bond's median. The formation energy is from the elements' crystals and molecules, whose runs had their own cutoff and k-meshes, with no correction. The electrons' responses are plain r²SCAN's. The spectrum is of independent electrons on a finer mesh, with the empty bands raised by HSE06's shift. Tauc's line is fitted where α is 30,000 to 200,000 per cm, and no gap is given where it ends well below the cells' lowest transitions. The index is at 633 nm, from ε∞ in a finite field, with that spectrum's dispersion.", "check_against_measurements": {"summary": "Against measurements on dense films and bulk glasses of oxides and oxynitrides, this method's mean error, and its root-mean-square error in a change, were: density 1% low and 5% (45 cases); Young's modulus 18% low and 21% (29 cases); index 1% high and 3% (34 cases); dielectric constant κ 3% low and 37% (76 cases); Tauc gap 13% low and 23% (31 cases, and 1 with no value). Over amorphous materials of all sorts, they were 1% high and 2% for 50 bond lengths, and 1% high and 13% for 53 coordination numbers. No formation energy or thermal conductivity was compared.", "properties": {"density": {"bar": "met", "least_change_taken_as_resolved": "12%"}, "Young's modulus": {"bar": "missed, with an error in a change of 21% (23% among films), against a bar of 11% and 64% for predicting no change", "least_change_taken_as_resolved": "26%"}, "refractive index": {"bar": "missed, with an error in a change of 4.1% among films, against a bar of 3.5% and 19% for predicting no change", "least_change_taken_as_resolved": "7%"}, "dielectric constant κ": {"bar": "missed, with an error in a change of 37% (45% among films), against a bar of 15% and 90% for predicting no change", "least_change_taken_as_resolved": "57%"}, "Tauc gap": {"bar": "missed, with an error in a change of 23%, against a bar of 9% and 39% for predicting no change", "least_change_taken_as_resolved": "26%"}, "mean bond length": {"bar": "missed, with an error in a change of 2.7% among films, against a bar of 2% and 22% for predicting no change", "least_change_taken_as_resolved": "4%"}, "mean coordination number": {"bar": "missed, with an error in a change of 13% (15% among films), against a bar of 10% and 69% for predicting no change", "least_change_taken_as_resolved": "17%"}}}, "atoms_in_the_cell": {"O": 67, "Ta": 6, "Te": 23, "Ti": 3}, "density_g_per_cm3": 5.832, "youngs_modulus_gpa": 57.022, "mean_coordination": 4.562, "mean_bond_length_angstrom": 1.961, "formation_energy_ev_per_atom": -1.696, "bulk_modulus_gpa": 40.681, "shear_modulus_gpa": 22.514, "failures": [], "structure_from_the_learned_potential": {"cubic_cell_side_angstrom": 11.28, "positions_angstrom": {"O": [[0.045, 3.804, 8.342], [4.047, 1.168, 2.5], [1.721, 6.616, 3.877], [4.376, 10.161, 3.871], [6.64, 4.836, 0.122], [6.59, 8.709, 7.634], [8.229, 1.295, 3.922], [1.815, 1.68, 3.797], [9.006, 0.522, 6.512], [4.753, 1.448, 5.038], [5.866, 8.305, 2.469], [7.729, 8.141, 5.002], [3.131, 8.449, 1.892], [1.806, 2.771, 6.719], [1.996, 1.953, 0.189], [9.155, 1.481, 9.012], [8.034, 10.136, 9.526], [11.146, 10.429, 6.313], [9.252, 2.027, 1.222], [9.384, 8.703, 7.066], [6.912, 10.649, 5.335], [9.367, 3.661, 3.363], [10.426, 5.449, 6.56], [10.737, 8.907, 4.066], [4.099, 6.387, 5.328], [4.474, 5.989, 10.676], [0.17, 8.977, 1.701], [4.659, 6.04, 8.157], [6.601, 2.458, 1.973], [4.327, 3.807, 6.867], [9.222, 10.763, 2.016], [3.441, 8.355, 7.17], [5.827, 9.508, 11.119], [4.348, 3.345, 0.526], [6.938, 6.503, 9.494], [9.917, 7.368, 0.396], [7.415, 0.629, 11.228], [10.508, 10.658, 8.804], [10.723, 7.819, 9.183], [0.261, 5.597, 10.456], [1.558, 9.783, 8.32], [2.292, 4.174, 2.097], [10.431, 6.458, 2.947], [1.823, 10.578, 3.022], [10.209, 2.815, 5.862], [3.336, 3.573, 9.438], [2.288, 1.109, 8.857], [6.472, 10.896, 2.395], [4.731, 1.508, 7.882], [9.515, 3.74, 10.521], [8.135, 6.447, 7.203], [2.149, 6.939, 9.329], [10.766, 0.547, 4.213], [2.357, 8.772, 4.682], [5.043, 10.512, 6.864], [4.558, 0.814, 10.965], [0.789, 7.689, 6.6], [8.067, 5.404, 4.884], [2.001, 5.363, 6.272], [5.72, 4.362, 4.592], [11.038, 4.11, 1.484], [2.689, 11.238, 6.001], [5.093, 5.678, 2.324], [1.28, 6.668, 1.415], [0.589, 4.257, 4.357], [3.88, 10.339, 9.251], [7.549, 6.155, 2.392]], "Ta": [[1.661, 8.362, 2.903], [0.495, 4.106, 6.261], [3.288, 0.362, 4.259], [7.903, 0.75, 2.079], [0.814, 5.199, 2.716], [11.271, 8.899, 7.736]], "Te": [[6.338, 6.11, 3.989], [8.076, 7.876, 8.515], [2.757, 0.292, 10.488], [3.892, 7.481, 9.131], [9.769, 8.124, 2.265], [6.113, 8.987, 5.721], [3.729, 4.516, 5.266], [10.49, 0.924, 7.578], [9.221, 0.071, 10.33], [10.173, 4.968, 9.255], [5.924, 0.897, 6.454], [9.25, 6.767, 5.632], [6.172, 6.547, 0.984], [4.921, 9.825, 1.942], [5.742, 4.985, 9.564], [2.54, 3.8, 0.033], [9.155, 3.908, 1.271], [8.559, 2.962, 4.868], [5.986, 10.989, 10.014], [0.497, 7.464, 10.963], [9.705, 10.356, 4.988], [4.831, 2.903, 2.362], [0.585, 0.754, 2.706]], "Ti": [[2.403, 7.317, 5.715], [3.224, 2.588, 7.946], [3.143, 10.2, 7.508]]}}, "structure_relaxed_by_dft": {"cubic_cell_side_angstrom": 11.424, "positions_angstrom": {"O": [[0.084, 3.954, 8.42], [4.089, 1.233, 2.554], [1.773, 6.674, 3.93], [4.414, 10.326, 3.905], [6.763, 5.005, 0.074], [6.7, 8.826, 7.664], [8.406, 1.317, 3.939], [1.766, 1.582, 3.781], [9.052, 0.663, 6.625], [4.785, 1.439, 5.107], [5.991, 8.493, 2.556], [7.824, 8.293, 5.101], [3.276, 8.507, 1.925], [1.844, 2.825, 6.811], [2.128, 2.009, 0.18], [9.274, 1.456, 9.189], [8.078, 10.28, 9.654], [11.166, 10.58, 6.422], [9.342, 2.088, 1.242], [9.515, 8.78, 7.194], [6.938, 10.802, 5.405], [9.457, 3.739, 3.41], [10.382, 5.293, 6.456], [10.686, 8.941, 4.254], [4.087, 6.469, 5.481], [4.565, 6.118, 10.826], [0.195, 9.081, 1.936], [4.634, 6.157, 8.297], [6.666, 2.48, 2.024], [4.348, 3.891, 6.981], [9.271, 10.917, 1.977], [3.436, 8.453, 7.315], [5.874, 9.671, 11.247], [4.47, 3.371, 0.574], [6.921, 6.74, 9.574], [10.177, 7.476, 0.44], [7.503, 0.64, 11.359], [10.551, 10.761, 8.899], [10.968, 7.984, 9.367], [0.348, 5.705, 10.605], [1.516, 10.005, 8.298], [2.367, 4.25, 2.114], [10.591, 6.509, 3.018], [1.926, 10.633, 3.039], [10.564, 2.683, 5.742], [3.487, 3.605, 9.593], [2.274, 1.237, 9.007], [6.526, 11.112, 2.425], [4.664, 1.484, 7.902], [9.796, 3.824, 10.693], [8.244, 6.511, 7.324], [2.202, 7.118, 9.508], [10.928, 0.329, 4.176], [2.394, 8.818, 4.75], [5.072, 10.624, 6.938], [4.592, 0.797, 11.078], [0.758, 7.775, 6.705], [8.065, 5.514, 4.926], [1.953, 5.434, 6.352], [5.725, 4.51, 4.676], [11.207, 4.152, 1.558], [2.717, 11.351, 6.018], [5.152, 5.785, 2.347], [1.321, 6.785, 1.483], [0.677, 4.32, 4.39], [3.829, 10.532, 9.292], [7.586, 6.213, 2.439]], "Ta": [[1.8, 8.403, 2.926], [0.508, 4.112, 6.299], [3.313, 0.382, 4.29], [7.991, 0.785, 2.085], [0.905, 5.239, 2.748], [11.388, 9.015, 7.834]], "Te": [[6.385, 6.217, 4.022], [8.158, 7.993, 8.566], [2.797, 0.331, 10.563], [3.935, 7.652, 9.227], [9.952, 8.142, 2.316], [6.206, 9.104, 5.755], [3.781, 4.601, 5.375], [10.553, 0.893, 7.688], [9.313, 0.02, 10.453], [10.39, 5.057, 9.429], [5.923, 0.866, 6.533], [9.308, 6.748, 5.706], [6.239, 6.625, 1.011], [5.017, 9.965, 2.02], [5.805, 5.179, 9.665], [2.696, 3.824, 0.003], [9.344, 3.959, 1.33], [8.833, 2.896, 4.932], [6.082, 11.148, 10.177], [0.58, 7.561, 11.1], [9.778, 10.417, 5.052], [4.906, 2.935, 2.414], [0.609, 0.564, 2.699]], "Ti": [[2.372, 7.359, 5.796], [3.258, 2.646, 8.056], [3.156, 10.322, 7.545]]}}, "run_times": ["melt and quench on the learned potential PET-MAD-S 1.6 (with VASP's single points, to correct its pressure), 6 runs (98 to 102 atoms): 6,769 to 11,610 s each on 4 vCPUs (AMD EPYC).", "r²SCAN+rVV10 relaxation in VASP, 6 runs (98 to 102 atoms): 432 to 1,337 s each on 16 vCPUs (AMD EPYC, Intel Xeon).", "r²SCAN response to a field in VASP, 3 runs (98 to 102 atoms): 1,851 to 3,119 s each on 16 vCPUs (AMD EPYC, Intel Xeon).", "r²SCAN+rVV10 force constants in VASP, 3 runs (98 to 102 atoms): 459 to 730 s each on 16 vCPUs (AMD EPYC, Intel Xeon).", "r²SCAN+rVV10 elastic constants in VASP, 6 runs (98 to 102 atoms): 709 to 1,509 s each on 16 vCPUs (AMD EPYC).", "HSE06 levels in VASP, 4 runs (98 to 102 atoms): 252 to 368 s each on 16 vCPUs (AMD EPYC, Intel Xeon).", "r²SCAN optical spectrum in VASP, 4 runs (98 to 102 atoms): 421 to 833 s each on 16 vCPUs (AMD EPYC, Intel Xeon).", "r²SCAN response to a field in VASP, with no result: 3,905 s on 16 vCPUs (Intel Xeon)."]}